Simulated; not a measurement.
{"material": "amorphous Hf₆₂Al₃₈ oxide", "family": "amorphous high-κ oxides", "design": {"base": "Al", "second": "Hf", "second_percent": 62, "third": null, "third_percent": 0, "fourth": null, "fourth_percent": 0, "nitrogen": 0}, "nominal_atomic_percent": {"Al": 13.52, "Hf": 22.06, "O": 64.41}, "method": "One cell of this glass, which learned potentials quenched from the melt and DFT then relaxed. One cell's values scatter about the glass's. Springs kept the hot anions from pairing. So fast a quench leaves more disorder than a real glass has, and the composition may really crystallise or unmix. VASP then calculated the cells in r²SCAN+rVV10 at one k-point, without spin. A cell counts as relaxed if no force is over 0.15 eV/Å. A learned potential proposes how the ions follow a strain or a field, and directions in which it slides are pinned. That can leave one cell's modulus a fifth too high. The moduli are Voigt's averages, an upper bound. Neighbours are counted within 1.32 times the cation's usual distance to its three nearest anions, and their means are over the cations. The mean bond length averages each kind of bond's median. The formation energy is from the elements' crystals and molecules, whose runs had their own cutoff and k-meshes, with no correction. The electrons' responses are plain r²SCAN's. The spectrum is of independent electrons on a finer mesh, with the empty bands raised by HSE06's shift. Tauc's line is fitted where α is 30,000 to 200,000 per cm, and no gap is given where it ends well below the cells' lowest transitions. The index is at 633 nm, from ε∞ in a finite field, with that spectrum's dispersion.", "check_against_measurements": {"summary": "Against measurements on dense films and bulk glasses of oxides and oxynitrides, this method's mean error, and its root-mean-square error in a change, were: density 1% low and 5% (45 cases); Young's modulus 18% low and 21% (29 cases); index 1% high and 3% (34 cases); dielectric constant κ 3% low and 37% (76 cases); Tauc gap 13% low and 23% (31 cases, and 1 with no value). Over amorphous materials of all sorts, they were 1% high and 2% for 50 bond lengths, and 1% high and 13% for 53 coordination numbers. No formation energy or thermal conductivity was compared.", "properties": {"density": {"bar": "met", "least_change_taken_as_resolved": "12%"}, "Young's modulus": {"bar": "missed, with an error in a change of 21% (23% among films), against a bar of 11% and 64% for predicting no change", "least_change_taken_as_resolved": "26%"}, "refractive index": {"bar": "missed, with an error in a change of 4.1% among films, against a bar of 3.5% and 19% for predicting no change", "least_change_taken_as_resolved": "7%"}, "dielectric constant κ": {"bar": "missed, with an error in a change of 37% (45% among films), against a bar of 15% and 90% for predicting no change", "least_change_taken_as_resolved": "57%"}, "Tauc gap": {"bar": "missed, with an error in a change of 23%, against a bar of 9% and 39% for predicting no change", "least_change_taken_as_resolved": "26%"}, "mean bond length": {"bar": "missed, with an error in a change of 2.7% among films, against a bar of 2% and 22% for predicting no change", "least_change_taken_as_resolved": "4%"}, "mean coordination number": {"bar": "missed, with an error in a change of 13% (15% among films), against a bar of 10% and 69% for predicting no change", "least_change_taken_as_resolved": "17%"}}}, "atoms_in_the_cell": {"Al": 14, "Hf": 23, "O": 67}, "density_g_per_cm3": 7.626, "youngs_modulus_gpa": 159.644, "mean_coordination": 5.757, "mean_bond_length_angstrom": 2.022, "formation_energy_ev_per_atom": -3.547, "bulk_modulus_gpa": 126.514, "shear_modulus_gpa": 61.892, "failures": [], "structure_from_the_learned_potential": {"cubic_cell_side_angstrom": 10.677, "positions_angstrom": {"Al": [[2.569, 6.022, 8.807], [0.418, 6.043, 6.45], [5.172, 1.234, 4.915], [0.232, 9.221, 6.282], [7.844, 5.116, 9.472], [0.601, 10.218, 3.765], [6.73, 5.593, 1.46], [9.175, 8.292, 10.197], [5.124, 4.442, 9.827], [6.617, 10.64, 9.673], [3.223, 9.278, 4.509], [10.503, 1.971, 6.369], [2.412, 9.366, 8.763], [1.246, 6.576, 3.43]], "Hf": [[1.229, 9.049, 1.016], [10.322, 5.686, 1.11], [2.663, 4.372, 0.955], [5.71, 9.363, 6.891], [2.941, 1.159, 3.003], [3.269, 1.426, 10.13], [6.145, 8.934, 1.708], [3.732, 6.5, 6.039], [0.83, 3.482, 3.912], [8.739, 0.131, 1.344], [6.207, 2.319, 8.06], [0.336, 3.816, 9.11], [8.237, 7.352, 7.425], [5.095, 4.297, 4.001], [8.293, 2.972, 3.141], [3.138, 2.997, 7.01], [8.364, 4.324, 6.183], [9.842, 0.103, 8.705], [4.762, 7.683, 9.543], [8.408, 7.193, 3.517], [5.857, 2.083, 1.273], [4.063, 7.118, 2.737], [8.251, 10.256, 4.89]], "O": [[5.03, 2.285, 6.283], [4.374, 3.265, 0.368], [4.628, 3.615, 8.341], [10.194, 4.776, 7.345], [3.636, 4.417, 5.478], [8.578, 6.787, 9.451], [4.577, 7.759, 0.912], [3.698, 5.512, 10.202], [4.258, 6.354, 7.963], [7.666, 9.062, 3.353], [3.663, 0.394, 4.707], [3.988, 0.927, 1.351], [2.172, 9.907, 2.797], [0.763, 5.409, 4.819], [9.666, 3.007, 5.112], [8.396, 6.239, 5.274], [0.919, 1.329, 3.682], [10.533, 2.037, 8.203], [1.179, 5.267, 10.384], [6.599, 0.204, 1.632], [7.964, 2.168, 1.346], [7.055, 3.861, 4.638], [8.159, 8.885, 0.863], [5.968, 9.196, 10.321], [2.638, 7.293, 4.337], [1.771, 2.742, 10.563], [2.12, 7.441, 1.953], [9.414, 4.454, 10.223], [10.335, 10.001, 10.46], [1.591, 9.612, 5.231], [0.895, 9.738, 7.921], [6.79, 3.596, 9.61], [6.455, 3.991, 2.181], [8.608, 1.003, 3.473], [6.416, 6.975, 2.489], [4.111, 5.114, 2.366], [1.948, 6.547, 7.093], [6.311, 7.875, 8.073], [3.005, 1.37, 8.183], [2.531, 7.737, 9.496], [10.294, 7.019, 2.941], [9.976, 9.217, 4.635], [4.649, 8.987, 3.241], [4.197, 8.531, 5.859], [7.895, 2.667, 7.157], [2.535, 3.098, 2.796], [2.309, 10.274, 10.349], [4.146, 9.347, 8.373], [2.087, 4.302, 8.198], [5.101, 2.162, 3.404], [10.47, 10.012, 2.171], [9.99, 3.728, 2.585], [10.236, 7.581, 6.703], [10.578, 7.558, 0.361], [6.493, 0.253, 7.937], [8.424, 5.806, 1.844], [7.566, 8.747, 6.108], [1.415, 2.646, 5.903], [6.324, 0.062, 5.305], [9.789, 0.287, 6.43], [5.118, 6.228, 4.526], [7.535, 5.373, 7.69], [8.852, 9.052, 8.541], [8.244, 0.606, 9.971], [1.271, 5.116, 2.331], [6.294, 5.795, 10.435], [5.49, 1.32, 9.958]]}}, "structure_relaxed_by_dft": {"cubic_cell_side_angstrom": 10.655, "positions_angstrom": {"Al": [[2.541, 6.018, 8.809], [0.412, 6.029, 6.438], [5.161, 1.232, 4.9], [0.227, 9.192, 6.268], [7.826, 5.102, 9.462], [0.599, 10.189, 3.748], [6.694, 5.59, 1.468], [9.156, 8.274, 10.175], [5.106, 4.442, 9.797], [6.611, 10.618, 9.657], [3.219, 9.26, 4.509], [10.464, 1.975, 6.362], [2.411, 9.368, 8.74], [1.247, 6.556, 3.427]], "Hf": [[1.239, 9.012, 0.995], [10.298, 5.668, 1.125], [2.666, 4.375, 0.957], [5.701, 9.34, 6.874], [2.943, 1.142, 2.982], [3.273, 1.438, 10.101], [6.129, 8.934, 1.697], [3.719, 6.478, 6.04], [0.849, 3.473, 3.901], [8.73, 0.126, 1.349], [6.193, 2.304, 8.041], [0.332, 3.809, 9.091], [8.207, 7.332, 7.414], [5.057, 4.271, 3.991], [8.277, 2.977, 3.133], [3.123, 2.983, 6.994], [8.341, 4.316, 6.156], [9.817, 0.101, 8.684], [4.752, 7.661, 9.531], [8.385, 7.199, 3.498], [5.86, 2.097, 1.255], [4.062, 7.113, 2.742], [8.23, 10.247, 4.884]], "O": [[5.022, 2.288, 6.263], [4.361, 3.265, 0.366], [4.603, 3.594, 8.329], [10.175, 4.756, 7.328], [3.598, 4.401, 5.468], [8.558, 6.768, 9.434], [4.555, 7.766, 0.916], [3.689, 5.516, 10.189], [4.245, 6.329, 7.96], [7.649, 9.073, 3.326], [3.645, 0.401, 4.709], [3.99, 0.921, 1.327], [2.175, 9.87, 2.783], [0.769, 5.396, 4.815], [9.643, 3.006, 5.09], [8.388, 6.213, 5.24], [0.925, 1.327, 3.645], [10.519, 2.03, 8.191], [1.177, 5.272, 10.356], [6.592, 0.218, 1.587], [7.968, 2.174, 1.337], [7.02, 3.844, 4.631], [8.144, 8.852, 0.872], [5.979, 9.163, 10.282], [2.635, 7.268, 4.335], [1.764, 2.744, 10.554], [2.117, 7.4, 1.951], [9.389, 4.441, 10.208], [10.313, 9.97, 10.439], [1.584, 9.584, 5.216], [0.885, 9.709, 7.904], [6.762, 3.59, 9.601], [6.445, 3.982, 2.176], [8.597, 1.002, 3.46], [6.385, 6.976, 2.498], [4.131, 5.116, 2.342], [1.933, 6.541, 7.098], [6.292, 7.841, 8.048], [2.992, 1.341, 8.148], [2.516, 7.743, 9.494], [10.274, 6.991, 2.934], [9.945, 9.189, 4.622], [4.641, 8.985, 3.25], [4.184, 8.504, 5.853], [7.891, 2.653, 7.143], [2.581, 3.103, 2.815], [2.305, 10.272, 10.323], [4.144, 9.337, 8.356], [2.087, 4.289, 8.188], [5.103, 2.139, 3.382], [10.453, 9.971, 2.162], [9.976, 3.732, 2.572], [10.203, 7.561, 6.688], [10.552, 7.537, 0.363], [6.492, 0.248, 7.92], [8.392, 5.805, 1.844], [7.546, 8.713, 6.072], [1.398, 2.637, 5.886], [6.308, 0.063, 5.3], [9.756, 0.29, 6.414], [5.114, 6.194, 4.535], [7.519, 5.347, 7.678], [8.822, 9.028, 8.517], [8.231, 0.606, 9.953], [1.278, 5.09, 2.337], [6.268, 5.795, 10.417], [5.481, 1.321, 9.924]]}}, "run_times": ["melt and quench on the learned potential PET-MAD-S 1.6 (with VASP's single points, to correct its pressure), 4 runs (101 to 104 atoms): 3,769 to 8,519 s each on 4 vCPUs (AMD EPYC, Intel Xeon).", "r²SCAN+rVV10 relaxation in VASP, 6 runs (101 to 104 atoms): 342 to 562 s each on 16 vCPUs (AMD EPYC, Intel Xeon).", "r²SCAN response to a field in VASP, 4 runs (101 to 104 atoms): 656 to 1,629 s each on 16 vCPUs (AMD EPYC, Intel Xeon).", "r²SCAN+rVV10 force constants in VASP, 4 runs (101 to 104 atoms): 468 to 982 s each on 16 vCPUs (AMD EPYC, Intel Xeon).", "r²SCAN+rVV10 elastic constants in VASP, 6 runs (101 to 104 atoms): 790 to 1,553 s each on 16 vCPUs (AMD EPYC, Intel Xeon).", "HSE06 levels in VASP, 4 runs (101 to 104 atoms): 134 to 232 s each on 16 vCPUs (AMD EPYC, Intel Xeon).", "r²SCAN optical spectrum in VASP, 4 runs (101 to 104 atoms): 490 to 878 s each on 16 vCPUs (AMD EPYC, Intel Xeon).", "melt and quench on the learned potential PET-MAD-S 1.6, 2 runs (104 atoms): 3,423 to 3,674 s each on 4 vCPUs (Intel Xeon)."]}